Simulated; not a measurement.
{"formula": "Zr3Pd2Zn7", "space_group": "R-3m", "property": "orbital make-up of the electronic states", "method": {"name": "r²SCAN, with Löwdin's projections of the states", "program": "our DFT code", "known_error": "In our tests on 61 crystals, our DFT code and VASP agreed within 0.05 eV on a centre and 1 point on a share nine times in ten, but another choice of orbitals often changes a share by 10 to 60% of itself, and typically moves a centre by 0.1 eV, or by 0.3 for an early metal's d and 0.7 for a metal's p."}, "notes": ["Our DFT code projects the states on free atoms' orbitals, made orthogonal by Löwdin's method, and our own script averages over energy, so counts and shares are approximate.", "A shell's centre is the mean energy of the middle 80% of its filled states, over all its element's atoms, and its marks are the means around their 10% and 90% points. Its count includes its share of the bonds, so a formally empty shell has one too.", "In our tests against measurement (in arXiv:1505.05245 and arXiv:2007.11150), r²SCAN put the d states of Zn and Cd 1.6 to 3.2 eV too high.", "Energies are from the Fermi level, and states are counted down to −12 eV, or −17 for Zr 4d and Zn 3d. A shell may have gaps between its marks, so its centre is a mean and needn't be a level. Weight in a distant band can pull a mark far out, and the centre too.", "Densities of states are of both spins, and are converged to about 5%, except beside narrow peaks and in dips. Those at the Fermi level are averaged over about 0.1 eV, so beside a steep edge they take in its tail.", "The rest of the states lies in shells that aren't named, such as most elements' outer s, or in no orbital, as between the atoms. Most metals' empty p shells aren't projected on, so their neighbours' counts and shares take in part of that weight.", "The remaining notes are on the crystal's structure and ground state.", "r²SCAN can give a metal moments that are too large, or that the real one lacks, and can choose the wrong order."], "values": {"filled_shells": {"Zr 4d": {"electrons_per_atom": 3.4, "centre_eV": -1.68, "lower_mark_eV": -5.4, "upper_mark_eV": -0.3}, "Pd 4d": {"electrons_per_atom": 9.4, "centre_eV": -3.29, "lower_mark_eV": -5.0, "upper_mark_eV": -1.9}, "Zn 3d": {"electrons_per_atom": 10.0, "centre_eV": -7.4, "lower_mark_eV": -8.0, "upper_mark_eV": -6.9}}, "states_at_the_fermi_level_per_eV_per_atom": 0.54, "mean_states_per_eV_per_atom_in_ranges_from_the_fermi_level": {"−1.5 to 0 eV": 0.6, "−0.3 to 0 eV": 0.61, "0 to 0.3 eV": 0.55, "0 to 1.5 eV": 0.42}, "shares_at_the_fermi_level_percent": {"Zr 4d": 57, "Pd 4d": 7, "Zn 3d": 2, "the rest": 35}, "states_at_the_fermi_level_per_eV_per_atom_of_its_element": {"Zr 4d": 1.24, "Pd 4d": 0.22, "Zn 3d": 0.015}}, "structure": {"cell": {"a": 5.153, "c": 25.343}, "sites": [["Zr", "3a", 0, 0, 0], ["Zr", "6c", 0, 0, 0.1451], ["Pd", "6c", 0, 0, 0.3344], ["Zn", "3b", 0, 0, 0.5], ["Zn", "18h", 0.1644, 0.8356, 0.2495]], "relaxed_in": "r²SCAN", "starting_structure": "a calculated one from the Alexandria database"}, "ground_state": {"method": "r²SCAN", "program": "our DFT code", "energy_above_hull_meV_per_atom": 45, "magnetic_order": "ferromagnetic"}, "notes_on_the_results": {"notes": ["Within 1.5 eV of the Fermi level the density of states, per eV and atom and averaged over about 0.1 eV, is highest (0.80) at −0.85 eV. It stays above half of that from −1.78 to +0.93 eV, which reaches beyond those 1.5 eV. Within 1.5 eV of the Fermi level it is lowest (0.20) at +1.25 eV."]}, "run_times": {"this_property": ["Our DFT code, r²SCAN single point with density of states (12 atoms, 8×8×8 k-mesh, 15×15×15 k-mesh for the density of states, spin-polarised): 2.7 min on 16 vCPUs (Intel Xeon)."]}}